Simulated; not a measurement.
{"reaction": "ZrCl3(OtBu) → ZrCl3 + OtBu", "what": "Loss of OtBu from (tert-butoxo)trichlorozirconium as a radical, in the gas", "ligands": {"OtBu": "tert-butoxo"}, "about": "Each species is calculated as one uncharged molecule in vacuum, in its lowest form found, whatever its form in a real solid, liquid or vapour. Molecules are chosen to fill series, and some have never been made.", "series": ["Loss of OtBu from MCl3(OtBu) as a radical, in the gas", "Loss of X from ZrCl3X as a radical, in the gas", "Loss of OtBu from Zr(OtBu)Z3 as a radical, in the gas"], "method": {"program": "Our DFT code, in Gaussian basis sets, with all electrons and scalar relativity (X2C).", "structures": "Shapes, conformers and spins were searched with the learned potential OrbMol-v2. The lowest few of each spin were then relaxed in PBE0-D3(BJ), which also gave the harmonic vibrations. That used x2c-TZVPPall on C and H, and the energies' basis on other atoms.", "energies": "Single points on those structures, each with a search for lower electronic states, in x2c-TZVPPall (quadruple zeta from K on) with added diffuse functions, and with no counterpoise correction. Open shells are unrestricted, and so is a singlet where that lowers it. Each species has the spin that is lowest in ωB97M-V, which is the main method. ωB97M(2) is a double hybrid. Its second-order term can fail badly for a partly filled d shell, above all in the first row.", "CCSD(T)": "On restricted Hartree–Fock orbitals, in x2c-TZVPPall, plus MP2's change on going to x2c-QZVPPall with added diffuse functions. Hf to Hg instead have cc-pwCVTZ-PP and cc-pwCVQZ-PP, with core potentials. The valence is correlated, with any shells just under it, and the rest is frozen. It isn't extrapolated to a complete basis.", "ωB97M-V in PySCF": "A repeat in a second code, PySCF, on the same structures, in def2-TZVPPD, which has core potentials beyond Kr and otherwise no relativity.", "thermal_terms": "An ideal gas at 1 bar, of rigid rotors with PBE0-D3(BJ)'s unscaled harmonic vibrations. The entropy of modes under about 100 cm⁻¹ is damped by Grimme's formula. Only one conformer counts, so entropies and free energies of floppy molecules are rough. All the methods share these terms, and the spin–orbit shift.", "charges_and_bond_orders": "Intrinsic charges and spin populations come from our DFT code's own form of intrinsic atomic orbitals, and bond orders are Wiberg–Mayer indices in similar orbitals.", "spin_orbit_coupling": "Its shift is that of self-consistent two-component PBE0, in a triple-zeta basis with spin–orbit core potentials on heavy atoms. A light degenerate radical has its first-order lowering instead, and a free F, Cl or Br atom has its hydride's shift plus that lowering (an atom's from our DFT code's built-in PBE atom)."}, "check_against_measurements": "This reaction counts as unchecked, as the check had too few cases like it. On 30 measured transition metals' bond enthalpies (nearly all to F, Cl or methyl, and none of them to Zr or Hf), ωB97M-V is off by a mean of 18 kJ/mol (4.8%), and passes the marks that were set beforehand.", "check_of_the_search": "Of 139 random reactions that were searched again, with 2.5 times the effort and other random starts, 0 of 263 species and 2 of 32 saddles came out over 4 kJ/mol lower. The largest fall in a barrier was 41 kJ/mol (13%). The reaction enthalpies moved by a mean of 0.1 kJ/mol (0.04%). That leaves out 1 whose repeat hadn't ended.", "products_less_reactants": {"enthalpy_at_298_K_kJ_per_mol": {"ωB97M-V": 495.8, "PBE0-D3(BJ)": 484.4, "r²SCAN-D4": 483.0, "ωB97M(2)": 506.1, "CCSD(T)": 509.2, "ωB97M-V in PySCF": 495.7}, "agreement": "The 6 values agree on its sign. They span 26 kJ/mol, or 5% of ωB97M-V's.", "its_parts_kJ_per_mol": {"ωB97M-V electronic energy": 506.2, "spin–orbit shift": -0.9, "PBE0-D3(BJ) zero-point energy": -9.7, "heating to 298 K": 0.2}, "PBE0-D3(BJ)_entropy_at_298_K_J_per_mol_K": 177, "ωB97M-V_Gibbs_energy_at_1_bar_kJ_per_mol": {"298 K": 443, "500 K": 405, "700 K": 367}, "D3(BJ)_dispersion's_part_of_PBE0's_value_kJ_per_mol": 15.4}, "the_broken_bond_in_PBE0-D3(BJ)": {"ligand": "OtBu", "distances_Å": {"Zr–O": 1.856}, "bond_order": 1.21, "relaxed_force_constant_N_per_m": 472, "ligand's_intrinsic_charge_e": -0.21, "ligand's_Bader_charge_e": -0.52, "electronic_energy_to_part_the_unrelaxed_fragments_kJ_per_mol": 521, "their_relaxation_afterwards_kJ_per_mol": {"the rest": -20, "the ligand": -7}}, "ceilings_on_the_rate": {"method": "A rough ceiling, as no path was searched: the equilibrium constant, times the rate at which the two products would rejoin if every collision of hard spheres 5 Å across did so, and at most kT/h. A barrier to rejoining, a change of spin or the need to line up makes the real rate lower, perhaps by powers of ten. It's the forward rate alone, in the high-pressure limit, so a small molecule at a reactor's pressure can be far slower, and a surface far faster. The rates aren't checked against measurements, and an error of 10 kJ/mol changes one 8-fold at 300 °C. The methods share their entropies, whose error can be tenfold too, and isn't in the spread.", "200 °C": {"log10_of_the_rate_per_s": {"ωB97M-V": -35.5, "PBE0-D3(BJ)": -34.3, "r²SCAN-D4": -34.1, "ωB97M(2)": -36.6, "CCSD(T)": -37.0}, "spread_across_methods_in_powers_of_ten": 2.9, "in_ωB97M-V": {"set_by": "the products' parting", "ΔH_kJ_per_mol": 494, "log10_of_the_prefactor_of_exp(−ΔH/RT)_per_s": 19.0}}, "300 °C": {"log10_of_the_rate_per_s": {"ωB97M-V": -25.9, "PBE0-D3(BJ)": -24.9, "r²SCAN-D4": -24.8, "ωB97M(2)": -26.9, "CCSD(T)": -27.2}, "spread_across_methods_in_powers_of_ten": 2.4, "in_ωB97M-V": {"set_by": "the products' parting", "ΔH_kJ_per_mol": 493, "log10_of_the_prefactor_of_exp(−ΔH/RT)_per_s": 19.0}}, "400 °C": {"log10_of_the_rate_per_s": {"ωB97M-V": -19.2, "PBE0-D3(BJ)": -18.3, "r²SCAN-D4": -18.2, "ωB97M(2)": -20.0, "CCSD(T)": -20.2}, "spread_across_methods_in_powers_of_ten": 2.0, "in_ωB97M-V": {"set_by": "the products' parting", "ΔH_kJ_per_mol": 492, "log10_of_the_prefactor_of_exp(−ΔH/RT)_per_s": 18.9}}}, "species": [{"species": "ZrCl3(OtBu)", "name": "(tert-butoxo)trichlorozirconium", "formula": "C4H9Cl3OZr", "spin": "singlet", "starts_relaxed": {"by the learned potential": 24, "by DFT, until clearly higher": 2}, "in_PBE0-D3(BJ)": {"bonds_to_the_centre": [{"ligand": "Cl", "count": 3, "distances_Å": {"Zr–Cl": 2.347}, "bond_order": 0.97, "relaxed_force_constant_N_per_m": 227, "ligand's_intrinsic_charge_e": -0.38}, {"ligand": "OtBu", "count": 1, "distances_Å": {"Zr–O": 1.856}, "bond_order": 1.21, "relaxed_force_constant_N_per_m": 472, "ligand's_intrinsic_charge_e": -0.21}], "angles_degrees": {"Cl–Zr–Cl": [111], "Cl–Zr–O": [108]}, "centre's_charge_e": {"intrinsic": 1.36, "Bader": 2.44}, "dipole_moment_D": 4.04, "highest_filled_level_eV": -8.95, "orbital_gap_eV": 7.22, "zero_point_energy_kJ_per_mol": 339.5, "entropy_at_298_K_J_per_mol_K": 487, "strongest_harmonic_infrared_bands_[cm⁻¹,km/mol]": [[411, 224], [1072, 486], [1209, 233], [1395, 49], [3143, 98]], "atoms_Å": "Zr 0.000 0.000 0.000; Cl -0.110 1.263 1.975; Cl 2.226 -0.332 -0.660; Cl -1.238 1.005 -1.721; C -1.884 -2.907 2.013; C -1.323 -2.942 0.602; C -0.218 -3.975 0.470; C -2.418 -3.168 -0.425; O -0.748 -1.664 0.340; H -2.648 -2.133 2.100; H -2.334 -3.868 2.264; H -1.092 -2.696 2.733; H 0.580 -3.775 1.187; H -0.611 -4.975 0.660; H 0.206 -3.954 -0.535; H -2.894 -4.136 -0.263; H -3.180 -2.391 -0.348; H -2.005 -3.151 -1.435"}}, {"species": "ZrCl3", "name": "zirconium trichloride", "formula": "Cl3Zr", "spin": "doublet", "⟨S²⟩_in_ωB97M-V": 0.751, "starts_relaxed": {"by the learned potential": 16, "by DFT, until clearly higher": 5}, "in_PBE0-D3(BJ)": {"bonds_to_the_centre": [{"ligand": "Cl", "count": 3, "distances_Å": {"Zr–Cl": 2.327}, "bond_order": 1.03, "relaxed_force_constant_N_per_m": 235, "ligand's_intrinsic_charge_e": -0.36}], "angles_degrees": {"Cl–Zr–Cl": [120]}, "centre's_charge_e": {"intrinsic": 1.07, "Bader": 1.92}, "centre's_intrinsic_spin_population": 1.05, "dipole_moment_D": 0.0, "highest_filled_level_eV": -6.25, "orbital_gap_eV": 3.61, "zero_point_energy_kJ_per_mol": 8.6, "entropy_at_298_K_J_per_mol_K": 342, "strongest_harmonic_infrared_bands_[cm⁻¹,km/mol]": [[423, 245]], "atoms_Å": "Zr 0.000 0.000 0.000; Cl 0.529 -2.262 0.126; Cl -2.108 0.664 -0.728; Cl 1.581 1.598 0.600"}}, {"species": "OtBu", "name": "tert-butoxyl radical", "formula": "C4H9O", "smiles": "CC(C)(C)[O]", "spin": "doublet", "⟨S²⟩_in_ωB97M-V": 0.754}], "run_times": ["search over shapes, conformers and spins, with the learned potential OrbMol-v2, 3 runs (4 to 18 atoms): 11 to 87 s each on 4 vCPUs (AMD EPYC, Intel Xeon).", "PBE0-D3(BJ) relaxations and vibrations, in our DFT code (18 atoms): 473 s on 8 vCPUs (AMD EPYC).", "single points in four functionals, with PBE0's charges and bond orders, in our DFT code (18 atoms): 225 s on 8 vCPUs (AMD EPYC).", "PBE0-D3(BJ) relaxations and vibrations, in our DFT code, 2 runs (4 to 14 atoms): 50 to 356 s each on 4 vCPUs (AMD EPYC).", "single points in four functionals, with PBE0's charges and bond orders, in our DFT code, 2 runs (4 to 14 atoms): 59 to 85 s each on 4 vCPUs (AMD EPYC).", "PBE0 single points without and with spin–orbit coupling, in our DFT code (18 atoms): 23 s on 8 vCPUs (AMD EPYC).", "CCSD(T) in a triple-zeta basis, and MP2 in a quadruple-zeta one, in our DFT code (18 atoms): 655 s on 32 vCPUs (Intel Xeon).", "PBE0 single points without and with spin–orbit coupling, in our DFT code, 2 runs (4 to 14 atoms): 27 to 50 s each on 4 vCPUs (AMD EPYC).", "CCSD(T) in a triple-zeta basis, and MP2 in a quadruple-zeta one, in our DFT code (4 atoms): 82 s on 8 vCPUs (AMD EPYC).", "CCSD(T) in a triple-zeta basis, and MP2 in a quadruple-zeta one, in our DFT code (14 atoms): 158 s on 16 vCPUs (AMD EPYC).", "PBE0-D3(BJ) single points of the two unrelaxed fragments, in our DFT code (14 atoms): 27 s on 8 vCPUs (AMD EPYC)."]}